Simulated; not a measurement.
{"formula": "CaNi4Si2", "space_group": "I4/mcm", "property": "optical response and colour of a metal", "method": {"name": "r²SCAN", "program": "dft", "known_error": "In our tests on 21 metals, its reflectance near 633 nm missed the measured one by 4 percentage points in the median, but by 19 to 28 in copper, TiN and AuAl₂, and in an earlier test by 38 in VN."}, "notes": ["The spectrum is that of independent particles, without local fields or spin–orbit coupling. The free electrons' damping isn't calculated, but taken as 0.1 eV. The transitions between bands are smeared by 0.1 eV, and their lifetimes, which would smooth peaks and dips, are left out.", "A reflectance is a flat surface's at normal incidence, and the colour is that of its mirror reflection in daylight. They and ε are means over polarisations. The film is free-standing and has that mean ε, and the sunlight is AM1.5G. The sphere is far smaller than the wavelength, and a value for a range is a mean over photon energy.", "The lowest plasmon is taken as the first energy at which ε₁ rises through zero with an ε₂ under 2, or under 5 if that zero is sharp. The strongest peak of energy loss can lie far higher."], "structure": {"cell": {"a": 7.214, "c": 7.167}, "sites": [["Ca", "4a", 0, 0, 0.25], ["Ni", "16l", 0.1442, 0.6442, 0.1624], ["Si", "8h", 0.3481, 0.8481, 0]], "relaxed_in": "r²SCAN", "starting_structure": "a calculated one, made by putting other elements into a structure from the Materials Project or the Crystallography Open Database and relaxing it with the learned potential PET-OMat"}, "values": {"unscreened_plasma_energy_of_free_electrons_eV": 3.72, "least_unscreened_plasma_energy_over_polarisations_eV": 3.16, "polarisation_of_plasmon_and_onset": "along c", "lowest_plasmon_eV": 7.03, "interband_onset_eV": null, "reflectance_percent": {"450 nm": 37, "550 nm": 40, "633 nm": 57, "650 nm": 59}, "permittivity_at_633_nm": {"ε1": -5.8, "ε2": 11}, "interband_ε2": {"0.5 eV": 56, "0.75 eV": 48, "1 eV": 31, "1.25 eV": 22, "1.5 eV": 19, "2 eV": 9.8, "3 eV": 9.0, "5 eV": 7.9}, "plasmonic_quality_−ε1/ε2_at_633_nm": 0.55, "colour_CIELAB": {"L*": 72, "a*": 10, "b*": 8, "C*": 13}, "sunlight_absorbed_by_an_opaque_piece_percent": 43, "daylight_through_a_10_nm_film_percent": 44, "width_of_hyperbolic_range_eV": 0.0, "absorption_of_a_small_sphere_in_water_um2_per_um3": {"400 to 700 nm": 23, "700 to 1350 nm": 6.3}, "mean_interband_ε2_from_800_to_2500_nm": 34}, "ground_state": {"method": "r²SCAN", "program": "dft", "energy_above_hull_meV_per_atom": 42, "magnetic_order": "none"}, "notes_on_the_results": {"notes": ["The free electrons' plasma energy is 3.72 eV (3.2 across c and 4.7 along c). The plasmon is given for light polarised along c, where the crystal conducts best. That polarisation's ε₁ first rises through zero at 2.22 eV, but with an ε₂ of 6.2 that is too damped to count as a plasmon. The lowest zero that is sharp, or has little loss, is the plasmon at 7.03 eV. By axis, the lowest plasmons are: none under 8 eV (a zero at 2.42 eV is too damped) across c and 7.03 eV (a zero at 2.22 eV is too damped) along c.", "For light polarised along c, the ε₂ of the transitions between bands is already over 1 at 0.3 eV, the lowest energy that is looked at, so no onset is given. A clear window, in which it stays under 1 just above the plasmon, is looked for only where the plasmon lies under 5 eV.", "At 633 nm, depending on the polarisation, it reflects 59% across c and 55% along c, a contrast of 4 points.", "Between 0.5 and 5 eV, a small sphere of it in water absorbs with its most prominent peak at 2.16 eV, where its cross-section for each volume is 27 μm² per μm³ and ε is −1.0 + 6.1i for the polarisation that absorbs most. By 5 eV that cross-section has risen further, to 50. The sphere's plasmon needs ε₁ near −3.5 and a small ε₂.", "From 4.13 eV to 4.76 eV, ε₁ is negative for one polarisation and positive for another, and that is the widest of several such stretches. But to count as hyperbolic it has to be larger in size than ε₂ in both, and no such range is 0.05 eV wide. Within that stretch it comes nearest at 4.64 eV, where ε is 1.8 + 9.1i across c and −0.57 + 7.5i along c."]}, "run_times": {"this_property": ["r²SCAN single point with independent-particle optics (14 atoms, 7×7×7 k-mesh, 200 bands, k·p interpolation between the k-points): 5.3 min on 4 vCPUs (Intel Xeon)."]}}